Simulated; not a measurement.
{"formula": "VSe2", "space_group": "P-3m1", "property": "thermal expansion", "method": {"name": "harmonic phonons by finite displacements in r²SCAN+rVV10", "program": "Our DFT code for the forces and phonopy 4.13 for the interpolation, with our own scripts for the force constants and sums", "known_error": "In our tests of r²SCAN, 11 of 136 crystals with a measured structure had an imaginary mode, and in 7 crystals whose lowest mode was at 20i to 73i cm⁻¹, VASP's lay within 9 cm⁻¹ of it."}, "notes": ["The electrons are smeared by 0.15 eV, which weakens any anomaly that comes from the Fermi surface.", "The k-points can move a metal's low modes far: in our tests a denser mesh raised one by half in one metal, and made a large imaginary one real in another.", "The spectrum is that of this magnetic state, and weak moments that the real metal lacks could hide an instability.", "The remaining notes are on the crystal's structure and ground state.", "Without a U, r²SCAN+rVV10 can turn an insulating sulfide or selenide with moments into a metal, as r²SCAN did GaV₄S₈ in our tests, though most such metals had no gap in HSE06 either.", "r²SCAN+rVV10 can give a metal moments that are too large, or that the real one lacks, and can choose the wrong order."], "caution": "Some of these results are doubtful; see the notes after them.", "structure": {"cell": {"a": 3.407, "c": 6.127}, "sites": [["V", "1a", 0, 0, 0], ["Se", "2d", "1/3", "2/3", 0.2498]], "relaxed_in": "r²SCAN+rVV10", "starting_structure": "a calculated one from the Materials Project"}, "values": {"mean_linear_expansion_at_300_K_1e-6_per_K": null}, "ground_state": {"method": "r²SCAN+rVV10", "program": "our DFT code", "energy_above_hull_meV_per_atom": 11, "magnetic_order": "ferromagnetic", "kind_of_order_is_decided_in_this_method": false}, "notes_on_the_results": {"notes": ["No expansion was calculated, since the quasi-harmonic approximation needs every phonon to be real.", "There are imaginary modes at 2 of the 4 wavevectors that were calculated. The lowest calculated mode is 21i cm⁻¹ at M. It has 60% of its kinetic energy on V and 40% on Se. V moves furthest. So in r²SCAN the crystal would distort at 0 K, but that functional can invent such a mode in a magnetic metal. In our test it gave a stable ferromagnet (hcp Co) a mode of about 250i cm⁻¹ in two codes, where PBEsol has a real one at 266 cm⁻¹.", "The remaining notes are on the crystal's structure and ground state.", "Another structure of this formula, one built by analogy with a form of TaSe₂, in space group R3m, lies 5 meV per atom below the crystal.", "The magnetic order is undecided, since the lowest states are too close to rank with confidence."]}, "run_times": {"this_property": ["Our DFT code, r²SCAN+rVV10 single point, 28 runs (spin-polarised): from 39 s (3 atoms, 2,592 k-points) to 11 min (6 atoms, 3,456 k-points) on 16 vCPUs, summing to 1.9 h.", "phonopy, phonon spectrum and thermal properties from given force constants (3 atoms): 1 s on 4 vCPUs (AMD EPYC).", "phonopy, phonon density of states from given force constants (3 atoms): 2 s on 4 vCPUs (AMD EPYC).", "Together these used 30 vCPU-hours."]}}